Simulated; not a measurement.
{"formula": "Ru2HfSi", "space_group": "Cmcm", "property": "electric field gradients and quadrupole couplings", "method": {"name": "r²SCAN", "program": "dft", "known_error": "In our tests on 74 crystals, 83 quadrupole couplings of various elements lay typically 10% from the measured ones, and within 25% four times in five, though small ones can be far off."}, "notes": ["The gradients are for atoms at rest. Vzz is the tensor's principal value of largest size. A coupling is the size of eQVzz/h, for the isotope's tabulated quadrupole moment Q (Stone, IAEA, INDC(NDS)-0833, 2021).", "Spin–orbit coupling is left out, which can move the gradients at and beside Hf. In our tests it moved some heavy elements' by next to nothing, and Bi's in Bi₂Se₃ by over half."], "caution": "Some of these results are doubtful; see the notes after them.", "structure": {"cell": {"a": 3.13, "b": 10.379, "c": 7.336}, "sites": [["Ru", "8f", 0, 0.138, 0.0395], ["Hf", "4c", 0, 0.4614, 0.25], ["Si", "4c", 0, 0.7376, 0.25]], "relaxed_in": "r²SCAN", "starting_structure": "a calculated one from the Alexandria database"}, "values": {"sites": {"Ru": {"Vzz_1e21_V_per_m2": -8.73, "asymmetry": 0.67, "isotope": "101Ru", "quadrupole_coupling_size_MHz": 97.1, "highest_NQR_line_MHz": 27.1}, "Hf": {"Vzz_1e21_V_per_m2": 7.87, "asymmetry": 0.68, "Vzz_axis": "along b (towards a neighbouring Si)", "isotope": "177Hf", "quadrupole_coupling_size_MHz": 641, "highest_NQR_line_MHz": 131}, "Si": {"Vzz_1e21_V_per_m2": 2.33, "asymmetry": 0.74}}}, "ground_state": {"method": "r²SCAN", "program": "dft", "energy_above_hull_meV_per_atom": 83, "magnetic_order": "none"}, "notes_on_the_results": {"notes": ["At Ru and Si, a coarser mesh of k-points may change the gradient by up to a quarter, or by 0.04 × 10²¹ V/m² where it is small.", "The remaining notes are on the crystal's structure and ground state.", "The crystal lies 83 meV per atom above another structure of this formula, one from the Materials Project in space group Fm-3m."]}, "run_times": {"this_property": ["r²SCAN single point with electric field gradients, 2 runs (8 atoms): 7 s (1,600 k-points) and 34 s (3,456 k-points) on 16 vCPUs."]}}